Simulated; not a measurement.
{"formula": "Na2CeCoF8", "space_group": "P2/m", "property": "Bader charges", "method": {"name": "r²SCAN+U (U = 1 eV on Ce and 2.3 eV on Co), with Bader's analysis of the density", "program": "our DFT code", "known_error": "In our tests on over 100 crystals, our DFT code's and VASP's mean charges of an element differed by 0.01 e in the median, and by about 0.3 e at most, in perchlorates, where our DFT code's match a calculation with all the electrons."}, "notes": ["Sites are numbered by element in the order of the structure's list, and are given only where an element's atoms differ by 0.05 e or more.", "A Bader charge is not an oxidation state: in a salt it's usually smaller, and in an alloy it also counts how the atoms share the space.", "Our own script averages the atoms' charges, and gives any maximum of the density on a bond between two like atoms of a non-metal or metalloid to those atoms.", "The remaining notes are on the crystal's structure and ground state.", "In our tests on five chlorides and bromides, the gap in r²SCAN with a U was up to 1.5 eV too narrow. We have tested no fluoride, whose gap may be several eV too narrow.", "r²SCAN+U can choose the wrong magnetic order, or give one to a crystal that really has none."], "structure": {"cell": {"a": 3.86, "b": 7.381, "c": 5.412, "beta": 93}, "sites": [["Na", "2i", 0, 0.2784, 0], ["Ce", "1g", 0.5, 0, 0.5], ["Co", "1h", 0.5, 0.5, 0.5], ["F", "2m", 0.0049, 0, 0.261], ["F", "2n", 0.0723, 0.5, 0.2788], ["F", "4o", 0.4682, 0.2453, 0.7322]], "relaxed_in": "r²SCAN+U (U = 1 eV on Ce and 2.3 eV on Co)", "starting_structure": "a calculated one from the Alexandria database"}, "values": {"mean_charges_e": {"Na": 0.91, "Ce": 2.67, "Co": 1.57, "F": -0.76}, "charges_of_unlike_sites_e": {"F1": -0.75, "F2": -0.81, "F3": -0.74}, "mean_basin_volumes_Å3": {"Na": 8.0, "Ce": 14.7, "Co": 10.4, "F": 14.1}}, "ground_state": {"method": "r²SCAN+U", "program": "our DFT code", "energy_above_hull_meV_per_atom": 80, "magnetic_order": "antiferromagnetic"}, "run_times": {"this_property": ["Our DFT code, r²SCAN+U single point with Bader charges (24 atoms, 128 k-points, spin-polarised): 56 s on 16 vCPUs (Intel Xeon)."]}}